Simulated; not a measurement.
{"formula": "ScZrAu4", "space_group": "P4/mmm", "property": "orbital make-up of the electronic states", "method": {"name": "r²SCAN, with Löwdin's projections of the states", "program": "our DFT code", "known_error": "In our tests on 61 crystals, our DFT code and VASP agreed within 0.05 eV on a centre and 1 point on a share nine times in ten, but another choice of orbitals often changes a share by 10 to 60% of itself, and typically moves a centre by 0.1 eV, or by 0.3 for an early metal's d and 0.7 for a metal's p."}, "notes": ["Our DFT code projects the states on free atoms' orbitals, made orthogonal by Löwdin's method, and our own script averages over energy, so counts and shares are approximate.", "A shell's centre is the mean energy of the middle 80% of its filled states, over all its element's atoms, and its marks are the means around their 10% and 90% points. Its count includes its share of the bonds, so a formally empty shell has one too.", "Energies are from the Fermi level, and states are counted down to −12 eV, or −17 for Sc 3d and Zr 4d. A shell may have gaps between its marks, so its centre is a mean and needn't be a level. Weight in a distant band can pull a mark far out, and the centre too.", "Densities of states are of both spins, and are converged to about 5%, except beside narrow peaks and in dips. Those at the Fermi level are averaged over about 0.1 eV, so beside a steep edge they take in its tail.", "The rest of the states lies in shells that aren't named, such as most elements' outer s, or in no orbital, as between the atoms. Most metals' empty p shells aren't projected on, so their neighbours' counts and shares take in part of that weight.", "The d shell of Sc is wide enough to take in part of the neighbours' states, so its weight in the filled states and at the Fermi level can be too high.", "These states are calculated without spin–orbit coupling, which would split Au 5d."], "values": {"filled_shells": {"Sc 3d": {"electrons_per_atom": 1.9, "centre_eV": -2.74, "lower_mark_eV": -6.4, "upper_mark_eV": -0.5}, "Zr 4d": {"electrons_per_atom": 3.1, "centre_eV": -3.06, "lower_mark_eV": -6.7, "upper_mark_eV": -0.4}, "Au 5d": {"electrons_per_atom": 9.6, "centre_eV": -5.2, "lower_mark_eV": -6.6, "upper_mark_eV": -3.7}}, "states_at_the_fermi_level_per_eV_per_atom": 0.31, "mean_states_per_eV_per_atom_in_ranges_from_the_fermi_level": {"−1.5 to 0 eV": 0.38, "−0.3 to 0 eV": 0.36, "0 to 0.3 eV": 0.41, "0 to 1.5 eV": 0.61}, "shares_at_the_fermi_level_percent": {"Zr 4d": 48, "Sc 3d": 17, "Au 5d": 9, "the rest": 27}, "states_at_the_fermi_level_per_eV_per_atom_of_its_element": {"Sc 3d": 0.31, "Zr 4d": 0.89, "Au 5d": 0.041}}, "structure": {"cell": {"a": 3.565, "c": 8.744}, "sites": [["Sc", "1a", 0, 0, 0], ["Zr", "1d", 0.5, 0.5, 0.5], ["Au", "2g", 0, 0, 0.3331], ["Au", "2h", 0.5, 0.5, 0.1639]], "relaxed_in": "r²SCAN", "starting_structure": "a calculated one from the Open Quantum Materials Database"}, "ground_state": {"method": "r²SCAN", "program": "our DFT code", "energy_above_hull_meV_per_atom": 0, "magnetic_order": "none"}, "notes_on_the_results": {"notes": ["Within 1.5 eV of the Fermi level the density of states, per eV and atom and averaged over about 0.1 eV, is highest (1.30) at the upper end of that range. Within 1.5 eV of the Fermi level it is lowest (0.28) at +0.35 eV."]}, "run_times": {"this_property": ["Our DFT code, r²SCAN single point with density of states (6 atoms, 400 k-points, 2,592-point k-mesh for the density of states): 33 s on 4 vCPUs (AMD EPYC)."]}}